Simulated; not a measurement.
{"property": "migration barrier of a dopant or an impurity", "host": "GaAs", "host_structure": "zinc-blende", "guest": "N", "defect": "interstitial N", "charge": 0, "unpaired_electrons": 1, "choice_of_charge": "A rough first look in r²SCAN tried the charges +3, +1, 0 and −1, and set aside +3, for which it had no lowest form that held its carriers. This one was taken as the lowest of the rest over part of the gap. It needn't be the stable one at a given Fermi level.", "definition": "The highest point of the lowest path that was found on which the guest can travel without end in at least one direction, counted from the defect's lowest form (a form is a relaxed local minimum), at a fixed charge and spin. As for diffusion in equilibrium, the path needn't pass through that form, though a guest that starts there has to get out of it first. The guest may take a host atom's site while that atom stays beside it (within 3.3 Å for the lowest form, unless the path has a lower one, and about 4.7 Å on the way, or 0.3 Å more in the larger cell). It leaves out the energy to form the defect, and any trapping at others.", "method": "Plane-wave PAW DFT in our DFT code, on the host's r²SCAN lattice, with the supercell fixed and all atoms free. Forms were relaxed from many starts and joined by climbing-image elastic bands, in r²SCAN at 420 eV, in 64 sites with 2×2×2 k-points. The search then went on from its low forms and hops in 216 sites with one mean-value k-point. In all it took 66 relaxations and 45 bands in r²SCAN. r²SCAN's barrier is from single points on the deciding structures, at 520 eV with 2×2×2 k-points. HSE06's adds to each of those the change from r²SCAN to HSE06 in the 64-site cell, where both relaxed the forms and the bands. HSE06 had no search of its own. The number of unpaired electrons was held, and a path on which it changes could be lower. There is no zero-point, thermal, spin–orbit or added dispersion term.", "known_errors": "Against measured barriers of interstitials, r²SCAN missed 13 in covalent semiconductors, mostly silicon, by 0.11 eV on average (at worst 0.75 too low); 5 of H, Li and He in TiO₂, SnO₂ and In₂O₃ by 0.42 eV on average (at worst 1.15 too low); and 10 loosely measured ones, most in nitrides, by 0.43 eV on average (at worst 1.15 too low). HSE06 did about as well. None was of a halogen or in HfO₂, ZrO₂ or Al₂O₃, and a measured barrier can include trapping or be along a harder direction. The search can miss a lower form or path. A second one, with other random starts and twice the effort, moved 3 of 97 barriers by over 0.1 eV. VASP, on the same structures, came within 0.02 eV of 18 r²SCAN barriers of closed-shell defects in hosts with a gap, on average, and 0.11 at worst.", "migration_barrier_eV": {"r2SCAN": 1.2, "HSE06": 1.27}, "r2SCAN_barrier_is_for_travel": "in all three dimensions", "directions": {"about": "These are r²SCAN's as relaxed, and those by extent count from form A. Directions and planes are in the conventional cell, and stand for their equivalents, which together may span more dimensions than one path does. All but the lowest had a lighter search, and so are upper bounds.", "r2SCAN_barriers_by_extent_of_travel_eV": {"in all three dimensions": 1.26}}, "path": {"about": "Structures and energies here are r²SCAN's as relaxed, before the final single points, and energies count from form A. A letter stands for all of a form's copies by symmetry, and a hop may be taken either way. Up to five of the lowest forms are listed, with those on the path. Other atoms than those named may lie well off their sites.", "forms": {"A": {"r2SCAN_energy_eV": 0.0, "is": "N between the sites. Nearest to the guest are 1 As at 1.79 Å and 2 Ga at 1.90 to 1.91 Å."}, "B": {"r2SCAN_energy_eV": 0.36, "is": "N between the sites. Nearest to the guest are 1 As at 1.79 Å and 1 Ga at 1.84 Å."}, "C": {"r2SCAN_energy_eV": 0.38, "is": "N between the sites. Nearest to the guest are 1 As at 1.77 Å and 1 Ga at 1.85 Å."}, "D": {"r2SCAN_energy_eV": 2.39, "is": "N between the sites. Nearest to the guest are 2 Ga at 1.99 Å."}}, "hops": [{"hop": 1, "between": ["A", "A"], "largest_moves": "N by 2.5 Å", "r2SCAN_energies_along_it_eV": [-0.02, 0.24, 0.38, 0.6, 1.26, 0.57, 0.43, 0.44, 0.0], "is_the_highest": true, "its_moments_or_occupations_change_on_the_way": true}, {"hop": 2, "between": ["A", "A"], "largest_moves": "N by 1.5 Å and As by 1.0 Å", "r2SCAN_energies_along_it_eV": [-0.02, 0.12, 0.44, 0.36, 0.39, 0.0]}], "a_sequence_of_hops_that_repeats": [1, 2], "at_the_highest_saddle": "Nearest to the guest are 1 Ga at 1.84 Å and 2 As at 2.01 to 2.03 Å."}, "r2SCAN_as_relaxed_by_sites_in_the_supercell_eV": {"64": 1.18, "216": 1.26, "64, for the larger cell's form and saddle": 1.17}, "structures": {"about": "The cells are the host's r²SCAN ones. The atoms are those within 4.5 Å of the guest, in Å from it, as r²SCAN relaxed them. The saddle needn't lie beside the lowest form.", "space_group": "F-43m (216)", "conventional_cell_ang": [[5.667, 0.0, 0.0], [0.0, 5.667, 0.0], [0.0, 0.0, 5.667]], "supercell_ang": [[0.0, 0.0, 17.001], [17.001, 0.0, 0.0], [0.0, 17.001, 0.0]], "lowest_form": ["N 0.00 0.00 0.00", "As 1.79 -0.01 0.04", "Ga -0.61 1.28 -1.26", "Ga -0.62 -1.26 1.29", "As -1.86 -0.03 -2.87", "As -1.86 -2.88 -0.02", "As -1.86 2.90 0.05", "As -1.86 0.05 2.90", "Ga 2.73 -1.55 -1.55", "Ga 2.73 1.58 1.58", "Ga -3.25 -1.44 -1.44", "Ga -3.25 1.46 1.47", "As 1.01 2.69 -2.66", "As 1.01 -2.66 2.69", "As 1.07 -2.82 -2.81", "As 1.07 2.84 2.85", "Ga -0.35 -1.40 -4.23", "Ga -0.35 -4.24 -1.39"], "highest_saddle": ["N 0.00 0.00 0.00", "Ga 0.23 -0.25 1.80", "As 1.67 1.06 -0.36", "As -1.07 -1.69 -0.35", "Ga 0.29 2.56 -1.67", "Ga -2.57 -0.32 -1.66", "As -1.24 1.22 2.93", "As -1.13 1.11 -3.04", "Ga 3.17 -0.34 -1.66", "Ga 0.31 -3.19 -1.66", "As 1.76 -1.78 2.79", "Ga -2.52 2.49 1.24", "As 1.72 -1.75 -3.05", "As -1.10 3.92 -0.18", "As -3.94 1.08 -0.18", "Ga 3.06 2.45 1.22", "Ga -2.47 -3.08 1.21", "Ga 0.29 -0.31 -4.43"]}, "warnings_in_any_run_including_those_set_aside": {"cutoff_below_recommended": "The cutoff of 420 eV is below the recommended 500 eV.", "lost_moment": "An atom or the cell lost its initial magnetic moment.", "changed_spin": "The magnetic moment of an atom or the cell changed by 0.3 Bohr magnetons between two SCF runs.", "neb_electronic_states": "The barrier may be based on energies from two different electronic states.", "neb_end_point": "The last end point has a residual force of 0.0722 eV/Å, so the barrier from this end point is underestimated."}, "run_times": ["a first look at one charge, with several r²SCAN relaxations side by side, in our DFT code (65 atoms): 1,847 s on 16 vCPUs (AMD EPYC).", "a stretch of the search, which is many r²SCAN relaxations and elastic bands, in our DFT code, 6 runs (65 to 217 atoms): 5,396 to 9,318 s each on 32 vCPUs (AMD EPYC, Intel Xeon).", "r²SCAN single point, in our DFT code, 2 runs (65 atoms): 60 to 72 s each on 16 vCPUs (AMD EPYC).", "r²SCAN single point, at the higher cutoff and on the finer mesh, in our DFT code, 2 runs (217 atoms): 630 to 640 s each on 32 vCPUs (AMD EPYC).", "relaxations in r²SCAN and then in HSE06, in our DFT code (65 atoms): 1,220 s on 16 vCPUs (AMD EPYC).", "elastic bands in r²SCAN and then in HSE06, with their ends' relaxations, in our DFT code, 2 runs (65 atoms): 1,982 to 7,718 s each on 32 vCPUs (AMD EPYC, Intel Xeon).", "HSE06 single point, in our DFT code (65 atoms): 638 s on 16 vCPUs (AMD EPYC)."]}